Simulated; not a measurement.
{"guest": "B", "face": "NbSi₂(10-12)", "about": "B in place of Nb, from the face inwards. That bears on whether it gathers at the face of a growing film of NbSi2, or is buried in it. The face was cut from the crystal with a = 4.81, c = 6.61 Å, with Si outermost.", "method": "Plane-wave PAW DFT in VASP 6.6.1, with its usual datasets at 450 eV. rev-vdW-DF2 made the structures, from the proposals of the learned potential PET-MAD. RPBE, BEEF-vdW and r²SCAN+rVV10 are single points on those, with all lengths scaled to each one's own lattice. The face is an ideal one, in a small cell with no other defect, and energies are electronic unless they say otherwise. The slab is Nb24Si52, 10.2 Å thick with its lowest 24 atoms held, in a cell of 1.02 nm² by 23.9 Å. Its k-mesh is 2×2 shifted for structures and 4×3 shifted for energies, which are extrapolated from a Gaussian smearing of 0.2 eV, and have a dipole correction. The slab's runs have no spin, and each state was tested for a magnet from one start in rev-vdW-DF2. As the clean slab relaxed, an atom moved by 0.39 Å from the ideal cut. Against rev-vdW-DF2's, lengths are +0.5% in RPBE, +0.0% in BEEF-vdW, -0.4% in r²SCAN+rVV10. The guest is counted from BH3 less 3/2 H2, in the gas, and the atom that it replaces from solid Nb, which needn't be in equilibrium with this compound.", "search": "One Nb atom was replaced in each of 4 of its planes. At each site, PET-MAD relaxed 32 starts up to 1.5 Å off the site, and DFT the lowest one or two that stayed within 2.4 Å of it and left the other atoms on theirs. Any structure in which whole planes of the film had slid was set aside, even if lower, since these values are for the unfaulted film. The guest may be lower between the atoms, on top of the face, or where a neighbour has filled the site, none of which is sought here, and nor is any barrier.", "known_errors": ["Our check against measurements, mostly quoted ones, had only lone atoms in pure metals, with no halogen and only two on a lattice site. It added the interstitials' zero-point energies. For the deepest H's energy against the enthalpy of solution in the bulk, in 14 cases (H), rev-vdW-DF2 was off by a mean 0.11 eV (24% of their mean size), and by 21% in the changes between them, which met our mark. The first figure is 42% in RPBE, 52% in BEEF-vdW and 23% in r²SCAN+rVV10. For the face's state against the deepest, beside the enthalpy of segregation, in 15 cases (C, S, Si and H), rev-vdW-DF2 was off by a mean 0.29 eV (23% of their mean size), and by 56% in the changes between them, which missed our mark. The first figure is 25% in RPBE, 25% in BEEF-vdW and 30% in r²SCAN+rVV10. Those on a lattice site were off by 0.70 eV (50%) and 0.75 eV (79%), against measurements that we had marked beforehand as weak.", "In random samples, the differences between a case's states and tops moved by a mean 0.01 eV (1% of their mean size) and at most 0.10 eV, in 174 cases, with two more k-points each way in rev-vdW-DF2. Lone atoms' formation energies then moved by a mean 0.01 eV (1% of their mean size) and at most 0.14 eV, in 171 cases. The Bader charges' grid wasn't tested.", "Our DFT code, a second code with its own datasets, differed on the energies between states and tops by a mean 0.02 eV (1% of their mean size) and at most 0.14 eV, in 122 cases, and in r²SCAN+rVV10 by a mean 0.02 eV (1% of their mean size) and at most 0.15 eV, in 122 cases. It didn't repeat the formation energies.", "On lattice sites, a larger slab moved those differences in rev-vdW-DF2 by a mean 0.11 eV (13% of their mean size) and at most 0.53 eV, in 18 cases, and the formation energies by a mean 0.09 eV (5% of their mean size) and at most 0.59 eV, in 20 cases.", "Between the atoms, a larger slab moved those differences in rev-vdW-DF2 by a mean 0.08 eV (4% of their mean size) and at most 0.37 eV, in 9 cases, and the formation energies by a mean 0.05 eV (4% of their mean size) and at most 0.20 eV, in 9 cases.", "With three times the starts, on the same potential, 1 of 119 states and 1 of 15 tops were new or over 0.05 eV lower."], "sites": [{"site_under_the_outermost_atoms_Å": 0.7, "the_guest_lies": "beside or over the vacancy, rather than in it", "formation_energy_eV": {"rev-vdW-DF2": 2.2, "RPBE": 2.39, "BEEF-vdW": 2.32, "r²SCAN+rVV10": 2.4, "range": "0.20 eV, 9% of their mean size", "signs": "agree"}, "energy_over_that_at_4.1_Å_eV": {"rev-vdW-DF2": -1.56, "RPBE": -1.6, "BEEF-vdW": -1.76, "r²SCAN+rVV10": -1.82, "range": "0.26 eV, 15% of their mean size", "signs": "agree"}, "in_rev-vdW-DF2": {"move_off_the_site_Å": 1.21, "height_over_the_clean_face's_outermost_atoms_Å": -1.03, "nearest_neighbours_Å": {"Si": [2.05, 2.13, 2.14, 2.26], "Nb": [2.25]}, "bader_charge_e": -1.22, "largest_move_of_a_film_atom_Å": 0.89, "it_and_its_neighbours_Å": "B 0.00 0.00 -1.03; Si -0.27 -0.06 -3.06; Si -1.33 1.60 -1.47; Si -1.73 -0.51 0.13; Nb -0.30 -2.22 -1.19; Si 2.02 -0.78 -1.69"}}, {"site_under_the_outermost_atoms_Å": 1.2, "the_guest_lies": "beside or over the vacancy, rather than in it", "formation_energy_eV": {"rev-vdW-DF2": 2.23, "RPBE": 2.5, "BEEF-vdW": 2.42, "r²SCAN+rVV10": 2.54, "range": "0.31 eV, 13% of their mean size", "signs": "agree"}, "energy_over_that_at_4.1_Å_eV": {"rev-vdW-DF2": -1.53, "RPBE": -1.49, "BEEF-vdW": -1.65, "r²SCAN+rVV10": -1.67, "range": "0.18 eV, 11% of their mean size", "signs": "agree"}, "in_rev-vdW-DF2": {"move_off_the_site_Å": 1.04, "height_over_the_clean_face's_outermost_atoms_Å": -1.83, "nearest_neighbours_Å": {"Si": [2.05, 2.11, 2.17, 2.18], "Nb": [2.5]}, "bader_charge_e": -1.19, "largest_move_of_a_film_atom_Å": 1.13, "it_and_its_neighbours_Å": "B 0.00 0.00 -1.83; Si -0.32 1.62 -3.04; Si -1.28 0.21 -0.17; Si 2.15 0.27 -1.96; Si 0.79 -1.61 -3.06; Nb 0.87 2.11 -0.80"}}, {"site_under_the_outermost_atoms_Å": 3.3, "the_guest_lies": "beside or over the vacancy, rather than in it", "formation_energy_eV": {"rev-vdW-DF2": 2.82, "RPBE": 3.06, "BEEF-vdW": 3.08, "r²SCAN+rVV10": 3.18, "range": "0.36 eV, 12% of their mean size", "signs": "agree"}, "energy_over_that_at_4.1_Å_eV": {"rev-vdW-DF2": -0.94, "RPBE": -0.93, "BEEF-vdW": -1.0, "r²SCAN+rVV10": -1.04, "range": "0.11 eV, 11% of their mean size", "signs": "agree"}, "in_rev-vdW-DF2": {"move_off_the_site_Å": 1.19, "height_over_the_clean_face's_outermost_atoms_Å": -3.21, "nearest_neighbours_Å": {"Si": [2.04, 2.06, 2.12, 2.16]}, "bader_charge_e": -1.31, "largest_move_of_a_film_atom_Å": 1.05, "it_and_its_neighbours_Å": "B 0.00 0.00 -3.21; Si 1.27 0.34 -1.65; Si -1.58 -0.98 -2.32; Si -1.27 1.41 -4.16; Si 0.07 -0.46 -5.32"}}, {"site_under_the_outermost_atoms_Å": 4.1, "the_guest_lies": "beside or over the vacancy, rather than in it", "formation_energy_eV": {"rev-vdW-DF2": 3.76, "RPBE": 3.99, "BEEF-vdW": 4.08, "r²SCAN+rVV10": 4.22, "range": "0.46 eV, 11% of their mean size", "signs": "agree"}, "in_rev-vdW-DF2": {"move_off_the_site_Å": 1.29, "height_over_the_clean_face's_outermost_atoms_Å": -3.7, "nearest_neighbours_Å": {"Si": [2.01, 2.22, 2.3], "Nb": [2.38]}, "bader_charge_e": -0.97, "largest_move_of_a_film_atom_Å": 0.42, "it_and_its_neighbours_Å": "B 0.00 0.00 -3.70; Si 1.85 -0.56 -3.17; Si -1.02 -1.55 -4.91; Si -0.88 -1.59 -2.29; Nb 0.26 0.47 -1.38"}}], "doubts": ["Some of these results are doubtful; see the notes after them."], "notes_on_the_results": {"doubts": ["The state at 0.7 Å isn't the lowest that was found. A structure with the guest over 2.4 Å from the site lies 1.04 eV lower, in rev-vdW-DF2 on the structures' mesh, and such structures weren't sought for themselves.", "The state at 1.2 Å isn't the lowest that was found. A structure with the guest over 2.4 Å from the site lies 0.84 eV lower, in rev-vdW-DF2 on the structures' mesh, and such structures weren't sought for themselves.", "The state at 3.3 Å isn't the lowest that was found. A structure with the guest over 2.4 Å from the site lies 0.59 eV lower, in rev-vdW-DF2 on the structures' mesh, and such structures weren't sought for themselves.", "The state at 4.1 Å isn't the lowest that was found. A structure with the guest over 2.4 Å from the site lies 0.71 eV lower, in rev-vdW-DF2 on the structures' mesh, and such structures weren't sought for themselves."]}, "run_times": ["rev-vdW-DF2 single points on a crystal at several volumes in VASP, 2 runs (1 to 9 atoms): 382 to 774 s each on 16 vCPUs (AMD EPYC).", "RPBE single points on a crystal at several volumes in VASP, 2 runs (1 to 9 atoms): 25 to 153 s each on 16 vCPUs (AMD EPYC, Intel Xeon).", "BEEF-vdW single points on a crystal at several volumes in VASP, 2 runs (1 to 9 atoms): 380 to 795 s each on 16 vCPUs (AMD EPYC).", "r²SCAN+rVV10 single points on a crystal at several volumes in VASP, 2 runs (1 to 9 atoms): 96 to 637 s each on 16 vCPUs (AMD EPYC).", "a search with the learned potential PET-MAD, 5 runs (76 atoms): 61 to 83 s each on 16 vCPUs (AMD EPYC, Intel Xeon).", "rev-vdW-DF2 relaxation of a slab in VASP, with the learned potential PET-MAD choosing the steps, 12 runs (76 atoms): 731 to 1,662 s each on 16 vCPUs (AMD EPYC, Intel Xeon).", "rev-vdW-DF2 single point on a slab in VASP, with Bader's charges by critic2, 5 runs (76 atoms): 550 to 734 s each on 16 vCPUs (AMD EPYC, Intel Xeon).", "RPBE, BEEF-vdW and r²SCAN+rVV10 single points on a slab in VASP, 5 runs (76 atoms): 2,930 to 5,394 s each on 16 vCPUs (AMD EPYC, Intel Xeon).", "rev-vdW-DF2 test for spin in VASP, 5 runs (76 atoms): 701 to 2,571 s each on 16 vCPUs (AMD EPYC, Intel Xeon).", "rev-vdW-DF2 relaxation of a molecule, and its single points in four functionals, in VASP, 2 runs (2 to 4 atoms): 132 to 462 s each on 16 vCPUs (AMD EPYC)."]}